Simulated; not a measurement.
{"step": "PtF6* + Si* → PtF5* + SiF*", "face": "Pt(111)", "about": "Part of a network of reactions for the thermal atomic layer deposition of Pt on itself. The slab was cut from the crystal at rev-vdW-DF2's lattice (a = 3.954 Å), and is 6.8 Å thick, with its lowest 50% of atoms held. In rev-vdW-DF2's tests of this slab with Cl, CO and an adatom, a finer k-mesh than the energies' moved an energy of adsorption by up to 0.02 eV (1.5%), a wider cell (where the site was the same) by 0.03 eV (1.7%), and more held layers by 0.04 eV (2.7%), where the percentages are of those energies' mean size.", "method": "Plane-wave PAW DFT in our DFT code. rev-vdW-DF2 made the structures and vibrations, from starts that learned potentials proposed, and r²SCAN+rVV10, optB88-vdW and RPBE are single points on those structures. optB88-vdW is close kin to rev-vdW-DF2, so their agreement shows little, and RPBE has no dispersion, so it binds large fragments too weakly. A star marks what is adsorbed. Each fragment is alone in its cell on a clean face, where a film that grows is crowded and rough. Energies are electronic, with no zero-point energy unless they say so. The slab is Pt76, with its lowest 38 atoms held, in a cell of 1.29 nm² by 25 Å, with a dipole correction. Its k-mesh is 2×2 shifted for structures and 3×3 shifted for energies, which are extrapolated from a Gaussian smearing of 0.2 eV. Each energy had a search for lower electronic states. rev-vdW-DF2's also tested for a magnet, and the other methods have spin only where it found one. Wavenumbers are with the slab held still, so by the reduced mass the stretch of a bond to one of its atoms is too low, by up to about half where that atom is much the lighter. Reactants and products are each at their lowest found, and apart, from runs that aren't among those timed here. For a metal complex that any cycle doses, a whole silane, H2, O2, O3 and N2O, that is only among the forms in which it lands from the gas. Atoms count as bonded within 1.22 times the sum of their covalent radii plus 0.1 Å, and hollows of different stacking aren't told apart.", "search": "The learned potential PET-MAD began 18 scans and 40 guesses with the bonds half made, and refined the lowest, which it also tried at 24 other places. Another learned potential climbed from 32 copies of the lowest tops. DFT tried 2 of the lowest paths, and a lower one may exist. Moves between sites and conformers are taken to be faster than the step. One calculator jumped between all these structures, which is the likely cause of any warning on its trajectory's energy.", "known_errors": ["Against 15 barriers of small molecules on Ru, Rh, Ir and NiAl, derived from measurements (three are those of functionals that match molecular beams, one of them RPBE), the mean absolute error was 0.41 eV (46% of the mean size) in rev-vdW-DF2, 0.50 (55%) in r²SCAN+rVV10, 0.35 (39%) in optB88-vdW and 0.16 (18%) in RPBE. On average rev-vdW-DF2 put the 7 from the gas 0.56 eV (77%) too low, the 5 splittings on the surface 0.29 eV (31%) too low and the 3 recombinations 0.28 eV (22%) too high. In rev-vdW-DF2, 29 differences between them of over 0.2 eV (0.87 on average) were 58% off, and 86% had the right sign. So rev-vdW-DF2 missed our pass mark (0.2 eV and 25%, with differences under 50% off and 85% right in sign). RPBE met it. Trends between faces are barely tested. No measured case had a halogen, a precursor or a large ligand, or was on Mo or a silicide.", "In all 26 whole reactions that were checked against tabulated enthalpies (of metal halides, carbonyls and RuO₄), all four methods put the way from the gaseous precursor to the film too far uphill, by a mean 1.6 to 1.9 eV a molecule (47% to 57% of the mean size). Their spread doesn't show this error, and how it's shared among the steps is unknown.", "A random 162 steps were searched again on PET-MAD alone, about three times as hard and from another seed. In rev-vdW-DF2 its top was over 0.1 eV lower (about 14% of a typical barrier) in 24, and that much higher in 11. Only 10 of the lower ones were converged saddles that lead to the products, and those were at most 0.5 eV lower.", "As a test of the program alone, VASP made r²SCAN+rVV10 single points on the same structures for 1099 steps of smaller fragments without spin. Its barriers differed from our DFT code's by a mean 0.004 eV (0.6% of their mean size), and by at most 0.03."], "outcome": "The top is a saddle that was converged on DFT's forces, with a negative curvature along its mode. DFT relaxations from its two sides gave the structures before and after it. Those could stop at 0.05 eV/Å, so either may be a shelf and no true minimum. It's the highest point of a path of several stages, not all of which DFT followed.", "top_above_the_reactants_eV": {"rev-vdW-DF2": -0.07, "r²SCAN+rVV10": 0.02, "optB88-vdW": -0.11, "RPBE": 0.04, "range": "0.15 eV, of values near zero (0.13 eV without RPBE)"}, "reaction_energy_eV": {"rev-vdW-DF2": -2.73, "r²SCAN+rVV10": -2.93, "optB88-vdW": -2.7, "RPBE": -2.55, "range": "0.38 eV, 14% of their mean size (0.23 eV without RPBE)", "signs": "agree"}, "rates": {"about": "By transition-state theory, at kT/h over the highest in free energy of the top and the two sides, with no tunnelling, diffusion or count of equivalent paths. Where two fragments meet, a constant is per site, and is to be multiplied by both coverages. The adsorbate's atoms vibrate harmonically on a rigid slab, with imaginary modes and those under 50 cm⁻¹ raised to that, which understates the entropy of what is loosely bound.", "°C": [200, 300, 400], "forward": {"rev-vdW-DF2_zero_point_change_to_the_top_eV": -0.02, "rev-vdW-DF2_prefactor_over_the_top_at_300_°C_per_s": "2.8e+12", "log10_rate_constant_per_s": {"rev-vdW-DF2": [13.0, 13.1, 13.1], "r²SCAN+rVV10": [12.4, 12.4, 12.4], "optB88-vdW": [13.0, 13.1, 13.1], "RPBE": [12.2, 12.2, 12.3], "range": [0.8, 0.9, 0.8], "range_without_RPBE": [0.6, 0.7, 0.7]}}, "backward": {"rev-vdW-DF2_zero_point_change_to_the_top_eV": -0.02, "rev-vdW-DF2_prefactor_over_the_top_at_300_°C_per_s": "1.8e+12", "log10_rate_constant_per_s": {"rev-vdW-DF2": [-16.2, -11.1, -7.5], "r²SCAN+rVV10": [-19.0, -13.5, -9.7], "optB88-vdW": [-15.9, -10.8, -7.2], "RPBE": [-15.1, -10.4, -7.0], "range": [3.9, 3.1, 2.7], "range_without_RPBE": [3.1, 2.7, 2.5]}}}, "in_rev-vdW-DF2": {"apart": {"PtF6*": "F to 1 Pt (×3)", "Si*": "Si to 3 Pt", "PtF5*": "Pt to 1 Pt; F to 1 Pt (×2)", "SiF*": "Si to 3 Pt"}, "along_the_path": {"before": {"eV_against_the_top_on_the_structures_mesh": -0.09, "parting_Pt1–F2_Å": 1.91, "forming_F2–Si8_Å": 3.7, "bonded": "F to 1 Pt (×3); Si to 3 Pt"}, "top": {"eV_against_the_top_on_the_structures_mesh": 0.0, "parting_Pt1–F2_Å": 1.97, "forming_F2–Si8_Å": 2.59, "bonded": "F to 1 Pt (×3); Si to 3 Pt"}, "after": {"eV_against_the_top_on_the_structures_mesh": -1.08, "parting_Pt1–F2_Å": 2.36, "forming_F2–Si8_Å": 1.64, "bonded": "F to 1 Pt (×2); Si to 3 Pt"}}, "at_the_top": {"bonds_to_the_slab_Å": {"F5–Pt(s)": [2.12], "F6–Pt(s)": [2.12], "F7–Pt(s)": [2.36], "Si8–Pt(s)": [2.32, 2.35, 2.43]}, "own_bonds_Å": {"Pt1–F2": 1.97, "Pt1–F3": 1.9, "Pt1–F4": 1.9, "Pt1–F5": 2.02, "Pt1–F6": 2.0, "Pt1–F7": 2.0}, "bader_charge_e": -0.03, "bader_charges_e": {"Pt1": 1.91, "F2": -0.56, "F3": -0.5, "F4": -0.49, "F5": -0.55, "F6": -0.56, "F7": -0.55, "Si8": 1.27}, "work_function_eV": {"clean": 5.95, "with_it": 7.44}, "d_band_centre_of_the_bonded_atoms_when_clean_eV": -2.18, "largest_move_of_a_slab_atom_Å": 0.17, "wavenumbers_cm-1": "67i 35 53 70 74 124 138 171 180 209 214 216 223 229 247 318 322 352 447 463 487 500 615 618", "structure_Å": "Pt1 0.00 0.00 3.22; F2 -1.85 -0.47 3.70; F3 0.74 -1.30 4.40; F4 0.19 1.43 4.47; F5 -0.79 1.46 2.08; F6 -0.20 -1.59 2.02; F7 1.79 0.41 2.43; Si8 -3.22 -1.55 1.78; Pt(s) -0.52 1.55 -0.02; Pt(s) -0.15 -1.31 -0.07; Pt(s) 2.09 0.41 0.08; Pt(s) -5.02 -1.82 0.17; Pt(s) -2.43 -2.99 0.09; Pt(s) -2.78 -0.10 0.03"}}, "notes": ["PtF6* is taken as it lands from the gas, with no full bond from its Pt to the slab. A form with one may be much lower, and may be the one in which it lands on another face.", "In rev-vdW-DF2, optB88-vdW the top lies below the reactants or the products, so the barrier is only the rise to the higher of those."], "notes_on_the_results": {"doubts": ["The minimum just before the top, with the reactants side by side, lies 0.15 eV below them apart, so the barrier from there is that much higher."]}, "run_times": ["a search for a fragment's poses with the learned potential PET-MAD (83 atoms): 979 s on 16 vCPUs (Intel Xeon).", "a search for a step's saddles with the learned potential PET-MAD (84 atoms): 2,739 s on 16 vCPUs (AMD EPYC).", "rev-vdW-DF2 search for a saddle and its ends in our DFT code, with the learned potential PET-MAD choosing the steps (84 atoms): 4,974 s on 16 vCPUs (Intel Xeon).", "rev-vdW-DF2 relaxation of a slab in our DFT code (76 atoms): 85 s on 16 vCPUs (Intel Xeon).", "rev-vdW-DF2 single point on a slab in our DFT code, with a search for lower electronic states, 3 runs (76 to 84 atoms): 26 to 537 s each on 16 vCPUs (AMD EPYC).", "r²SCAN+rVV10 single point on a slab in our DFT code, with a search for lower electronic states, 2 runs (76 to 84 atoms): 201 to 520 s each on 16 vCPUs (AMD EPYC, Intel Xeon).", "optB88-vdW single point on a slab in our DFT code, with a search for lower electronic states, 2 runs (76 to 84 atoms): 77 to 106 s each on 16 vCPUs (AMD EPYC).", "RPBE single point on a slab in our DFT code, with a search for lower electronic states, 2 runs (76 to 84 atoms): 88 to 103 s each on 16 vCPUs (AMD EPYC, Intel Xeon).", "searches for saddles and their ends with a learned potential, and not DFT (84 atoms): 23 s on one shared H100.", "rev-vdW-DF2 force constants of an adsorbate by finite differences in our DFT code, 2 runs (84 atoms): 694 to 1,406 s each on 16 vCPUs (Intel Xeon)."]}